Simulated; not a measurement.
{"formula": "Sc6AsP2Te3", "space_group": "C2/m", "property": "orbital make-up of the electronic states", "method": {"name": "r²SCAN, with Löwdin's projections of the states", "program": "our DFT code", "known_error": "In our tests on 61 crystals, our DFT code and VASP agreed within 0.05 eV on a centre and 1 point on a share nine times in ten, but another choice of orbitals often changes a share by 10 to 60% of itself, and typically moves a centre by 0.1 eV, or by 0.3 for an early metal's d and 0.7 for a metal's p."}, "notes": ["Our DFT code projects the states on free atoms' orbitals, made orthogonal by Löwdin's method, and our own script averages over energy, so counts and shares are approximate.", "A shell's centre is the mean energy of the middle 80% of its filled states, over all its element's atoms, and its marks are the means around their 10% and 90% points. Its count includes its share of the bonds, so a formally empty shell has one too.", "Energies are from the Fermi level, and states are counted down to −17 eV. A shell may have gaps between its marks, so its centre is a mean and needn't be a level. Weight in a distant band can pull a mark far out, and the centre too.", "Densities of states are of both spins, and are converged to about 5%, except beside narrow peaks and in dips. Those at the Fermi level are averaged over about 0.1 eV, so beside a steep edge they take in its tail.", "The rest of the states lies in shells that aren't named, such as most elements' outer s, or in no orbital, as between the atoms. Most metals' empty p shells aren't projected on, so their neighbours' counts and shares take in part of that weight.", "The d shell of Sc is wide enough to take in part of the neighbours' states, so its weight in the filled states and at the Fermi level can be too high.", "These states are calculated without spin–orbit coupling, which would split Te 5p."], "structure": {"cell": {"a": 6.804, "b": 11.791, "c": 7.031, "beta": 108.79}, "sites": [["Sc", "4i", 0.2714, 0, 0.7923], ["Sc", "8j", 0.2399, 0.1703, 0.2088], ["As", "2a", 0, 0, 0], ["P", "4g", 0, 0.3331, 0], ["Te", "2d", 0, 0.5, 0.5], ["Te", "4h", 0, 0.1649, 0.5]], "relaxed_in": "r²SCAN", "starting_structure": "a calculated one from the Alexandria database"}, "values": {"filled_shells": {"Sc 3d": {"electrons_per_atom": 1.9, "centre_eV": -2.93, "lower_mark_eV": null, "upper_mark_eV": -0.3}, "As 4s": {"electrons_per_atom": 1.6, "centre_eV": -11.5, "lower_mark_eV": -11.8, "upper_mark_eV": -10.6}, "As 4p": {"electrons_per_atom": 4.1, "centre_eV": -3.37, "lower_mark_eV": -5.1, "upper_mark_eV": -2.4}, "P 3p": {"electrons_per_atom": 4.1, "centre_eV": -3.57, "lower_mark_eV": -5.1, "upper_mark_eV": -2.7}, "Te 5s": {"electrons_per_atom": 1.7, "centre_eV": -12.27, "lower_mark_eV": -12.9, "upper_mark_eV": -11.1}, "Te 5p": {"electrons_per_atom": 4.7, "centre_eV": -3.88, "lower_mark_eV": -5.4, "upper_mark_eV": -2.3}}, "states_at_the_fermi_level_per_eV_per_atom": 0.46, "mean_states_per_eV_per_atom_in_ranges_from_the_fermi_level": {"−1.5 to 0 eV": 0.18, "−0.3 to 0 eV": 0.41, "0 to 0.3 eV": 0.51, "0 to 1.5 eV": 0.79}, "shares_at_the_fermi_level_percent": {"Sc 3d": 86, "Te 5p": 4, "P 3p": 2, "As 4p": 1, "the rest": 6}, "states_at_the_fermi_level_per_eV_per_atom_of_its_element": {"Sc 3d": 0.8, "As 4s": 0.004, "As 4p": 0.066, "P 3p": 0.046, "Te 5s": 0.004, "Te 5p": 0.081}}, "ground_state": {"method": "r²SCAN", "program": "our DFT code", "energy_above_hull_meV_per_atom": 37, "magnetic_order": "none"}, "notes_on_the_results": {"notes": ["Part of Sc 3d lies far down, among the s bands, which pull its lower mark down to −7.6 eV, so that isn't given as a value.", "Within 1.5 eV of the Fermi level the density of states, per eV and atom and averaged over about 0.1 eV, is highest (1.72) at the upper end of that range. Within 1.5 eV of the Fermi level it is lowest (0.042) at −1.20 eV."]}, "run_times": {"this_property": ["Our DFT code, r²SCAN single point with density of states (12 atoms, 294 k-points, 1,440-point k-mesh for the density of states): 62 s on 16 vCPUs (AMD EPYC)."]}}